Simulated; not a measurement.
{"formula": "Ca2Zn2Ge", "space_group": "C2/m", "property": "plasma frequency and Fermi velocity", "method": {"name": "r²SCAN", "program": "The DFT code and BoltzTraP2 26.3.1", "known_error": "In our tests on 28 metals, its plasma frequencies missed the measured ones by 13% in the median and were mostly too high, most of all in the magnets Fe and FeSn, at 1.7 and 2.6 times the measured."}, "notes": ["BoltzTraP2 interpolated the bands from 757 irreducible k-points. The sums over the Fermi surface are at 300 K, without spin–orbit coupling. The plasma frequency is Drude's, unscreened. All electrons are taken to have one mean free path λ, which isn't calculated. Correlations that make electrons heavier are left out."], "structure": {"cell": {"a": 12.407, "b": 4.24, "c": 9.152, "beta": 108.36}, "sites": [["Ca", "4i", 0.1156, 0, 0.4006], ["Ca", "4i", 0.1432, 0, 0.0008], ["Zn", "4i", 0.3803, 0, 0.296], ["Zn", "4i", 0.4667, 0, 0.8504], ["Ge", "4i", 0.2453, 0, 0.7384]], "relaxed_in": "r²SCAN", "starting_structure": "a calculated one from the Alexandria database"}, "values": {"plasma_frequency_eV": 3.0, "rms_fermi_velocity_1e5_m_per_s": 4.53, "resistivity_times_mean_free_path_1e-16_ohm_m2": 26.1, "lowest_plasma_frequency_eV": 2.27, "highest_plasma_frequency_eV": 3.64, "resistivity_times_mean_free_path_along_best_axis_1e-16_ohm_m2": 18.4, "resistivity_times_mean_free_path_along_worst_axis_1e-16_ohm_m2": 40.9}, "ground_state": {"method": "r²SCAN", "program": "dft", "energy_above_hull_meV_per_atom": 92, "magnetic_order": "none"}, "notes_on_the_results": {"notes": ["The plasma frequency is 3.64 eV along b, 2.92 at 3° from a and 2.27 at 3° from the normal to the ab plane, with a root mean square of 3.00. On their own k-mesh, these sums have 0.38 states per eV and atom at the Fermi level.", "The resistivity times λ is 18.4 × 10⁻¹⁶ Ω m² along b, 27.7 at 3° from a and 40.9 at 3° from the normal to the ab plane, with a harmonic mean of 26.1."]}, "run_times": {"this_property": ["r²SCAN single point with band energies, 5 runs (10 atoms, 225 k-points): from 18 s (bands at 112 k-points) to 34 s (bands at 320 k-points) on 16 vCPUs (Intel Xeon), summing to 2.1 min.", "BoltzTraP2, band interpolation and Boltzmann transport, 3 runs (10 atoms, 6 bands): from 3 s (112 irreducible k-points) to 4 s (757 irreducible k-points) on 4 vCPUs (AMD EPYC), summing to 11 s.", "Together these used 35 vCPU-minutes."]}}